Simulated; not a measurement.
{"formula": "Ag2MnGeS4", "space_group": "I-4", "property": "magnetic ground state among collinear orders", "method": {"name": "r²SCAN", "program": "dft", "known_error": "On insulators without a U in our tests, it told rightly whether a magnet has a net moment or is an antiferromagnet in 124 of 135, missed measured ordered moments by 0.4 μB on average, and gave an order to 9 of 22 that really have none. Its competing phases and elements may have used one too. Put on one zero, their energies agreed within 0.13 meV per atom in nine of ten, but about one magnetic run in fifty ended in another state."}, "notes": ["The moments are spins alone, and a site's is that within a sphere whose radius is about 0.4 of its atom's shortest bond."], "caution": "Some of these results are doubtful; see the notes after them.", "structure": {"cell": {"a": 5.735, "c": 10.742}, "sites": [["Ag", "2a", 0, 0, 0], ["Ag", "2c", 0, 0.5, 0.25], ["Mn", "2b", 0, 0, 0.5], ["Ge", "2d", 0, 0.5, 0.75], ["S", "8g", 0.2147, 0.2654, 0.6301]], "relaxed_in": "r²SCAN", "starting_structure": "a calculated one, made by putting other elements into a structure from the Materials Project or the Crystallography Open Database and relaxing it with the learned potential PET-OMat"}, "values": {"magnetic_order": "antiferromagnetic", "kind_of_order_is_decided_in_this_method": true, "net_moment_μB_per_formula_unit": 0.0, "site_moments_μB": {"Mn": [4.17, -4.17]}, "list_of_orders": [{"order": "the ground state's order (spins opposed in none of the Mn–Mn pairs at 5.73 Å and all at 6.73 Å)", "energy_meV_per_magnetic_atom": -8.8}, {"order": "spins opposed in half of the Mn–Mn pairs at 5.73 Å and half at 6.73 Å", "energy_meV_per_magnetic_atom": -7.4}, {"order": "spins opposed in all of the Mn–Mn pairs at 5.73 Å and half at 6.73 Å", "energy_meV_per_magnetic_atom": -6.1}, {"order": "parallel spins", "energy_meV_per_magnetic_atom": 0}]}, "ground_state": {"method": "r²SCAN", "program": "dft", "energy_above_hull_meV_per_atom": 0}, "notes_on_the_results": {"notes": ["By their coarse meshes of k-points, the list's energies can be several meV off.", "Spins are parallel out to 5.73 Å, and opposed in all of the Mn–Mn pairs at 6.73 Å and in none at 8.11 Å. The spins form alternating (001) layers, 5.4 Å apart.", "This is the lowest state found from four collinear starts. The list's distances and energies, per Mn, are from rougher runs with fewer k-points, on the structure relaxed from parallel spins. With the full k-points, and relaxed only where that promised a gain, this state lies 7.2 meV per Mn below parallel spins. Relaxing this order promised next to no gain, so its structure is the one to which the parallel start relaxed.", "Without a U, the gap in r²SCAN of a compound with moments on an open d shell can be several times too narrow."]}}